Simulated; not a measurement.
{"fragment": "Ir(cyclo[CCHCHCHCH])(CO)2", "formula": "IrC7H4O2", "face": "IrAl(110)", "about": "Part of a network of reactions for the thermal atomic layer deposition of IrAl on itself. The slab was cut from the crystal at rev-vdW-DF2's lattice (a = 3.006 Å), and is 6.5 Å thick, with its lowest 50% of atoms held and Al and Ir outermost. In rev-vdW-DF2 it had the lowest surface energy, by only 1 to 3%, of 8 endings of 5 low-index faces that aren't polar, each in its smallest cell, at chemical potentials midway between those of the film's equilibria with its two neighbouring solids. In rev-vdW-DF2's tests of this slab with Cl, CO and an adatom, a finer k-mesh than the energies' moved an energy of adsorption by up to 0.04 eV (2.2%), a wider cell (where the site was the same) by 0.02 eV (1.0%), and more held layers by 0.08 eV (4.1%), where the percentages are of those energies' mean size.", "method": "Plane-wave PAW DFT. rev-vdW-DF2 made the structures and vibrations, from starts that learned potentials proposed, and r²SCAN+rVV10, optB88-vdW and RPBE are single points on those structures. optB88-vdW is close kin to rev-vdW-DF2, so their agreement shows little, and RPBE has no dispersion, so it binds large fragments too weakly. A star marks what is adsorbed. Each fragment is alone in its cell on a clean face, where a film that grows is crowded and rough. Energies are electronic, with no zero-point energy unless they say so. The slab is Al56Ir56, with its lowest 56 atoms held, in a cell of 1.79 nm² by 25 Å, with a dipole correction. Its k-mesh is 2×2 shifted for structures and 2×2 shifted for energies, which are extrapolated from a Gaussian smearing of 0.2 eV. Each energy had a search for lower electronic states. rev-vdW-DF2's also tested for a magnet, and the other methods have spin only where it found one. Free molecules and solids were relaxed in rev-vdW-DF2 too, in cells and meshes of their own, and each method has one cutoff for them and the slab. Atoms count as bonded within 1.22 times the sum of their covalent radii plus 0.1 Å, and hollows of different stacking aren't told apart. Wavenumbers are with the slab held still, so by the reduced mass the stretch of a bond to one of its atoms is too low, by up to about half where that atom is much the lighter.", "search": "The learned potential PET-MAD relaxed 112 starts, which were made by docking it at random sites. It then tried 96 changes to the lowest. Another learned potential relaxed 144 more starts. DFT relaxed 4 of the proposed structures.", "known_errors": ["Against 9 binding energies of H, O and small molecules on Ru, Rh and Ir, derived from measurements, the mean absolute error was 0.33 eV (29% of the mean size) in rev-vdW-DF2, 0.49 (43%) in r²SCAN+rVV10, 0.33 (29%) in optB88-vdW and 0.29 (25%) in RPBE. In rev-vdW-DF2, all of them were too strong. RPBE's error is mostly that of NH₃ and two alkanes, which it binds too weakly or not at all. In rev-vdW-DF2, 7 differences between them of over 0.2 eV (0.61 on average) were 25% off, and 100% had the right sign. So rev-vdW-DF2 missed our pass mark (0.2 eV and 25%, with differences under 50% off and 85% right in sign). Trends between faces are barely tested. No measured case had a halogen, a precursor or a large ligand, or was on Mo or a compound.", "In all 26 whole reactions that were checked against tabulated enthalpies (of metal halides, carbonyls and RuO₄), all four methods put the way from the gaseous precursor to the film too far uphill, by a mean 1.6 to 1.9 eV a molecule (47% to 57% of the mean size). Their spread doesn't show this error, and how it's shared among the steps is unknown.", "A random 75 early fragments were searched again, about three times as hard and from another seed. In rev-vdW-DF2 that found a state over 0.1 eV lower (3% of a mean formation energy) in 6 of them, by at most 0.8 eV. The larger ones among them had had about 50 to 65 starts on PET-MAD, where later ones have 112."], "first_starts_that_became_something_else_on_PET-MAD": {"Ir(cyclo[CCHCHCHCH])(CO)* + CO*": 7, "Ir(cyclo[C(CO)CHCHCHCH])(CO)*": 4, "Ir(cyclo[CCCHCHCH])(CO)2* + H*": 1, "Ir(cyclo[C(CO)CHCHCHCH])* + CO*": 1}, "formation_energy_eV": {"reaction": "Ir(solid) + 7 CH4(g) + 2 H2O(g) → Ir(cyclo[CCHCHCHCH])(CO)2* + 14 H2(g)", "rev-vdW-DF2": 7.82, "r²SCAN+rVV10": 8.82, "optB88-vdW": 7.72, "RPBE": 9.95, "range": "2.23 eV, 26% of their mean size (1.10 eV without RPBE)", "signs": "agree"}, "in_rev-vdW-DF2": {"bonded": "Ir to 2 Al and 2 Ir; C to 1 Ir (×4); C to 1 Al", "bonds_to_the_slab_Å": {"Ir1–Al(s)": [2.45, 2.6], "Ir1–Ir(s)": [2.73, 2.91], "C2–Ir(s)": [2.18], "C3–Ir(s)": [2.24], "C7–Al(s)": [2.47], "C9–Ir(s)": [2.45], "C11–Ir(s)": [2.06]}, "own_bonds_Å": {"Ir1–C2": 2.07, "C2–C3": 1.51, "C3–C5": 1.46, "C5–C7": 1.39, "C2–C9": 1.44, "C7–C9": 1.46, "Ir1–C11": 2.05, "C11–O12": 1.18, "Ir1–C13": 1.88, "C13–O14": 1.16}, "bader_charge_e": -1.29, "bader_charges_e": {"Ir1": -0.31, "C2": -0.23, "C3": -0.11, "C5": -0.09, "C7": -0.21, "C9": -0.12, "C11": 0.78, "O12": -1.1, "C13": 0.96, "O14": -1.09}, "work_function_eV": {"clean": 5.18, "with_it": 5.12}, "d_band_centre_of_the_bonded_atoms_when_clean_eV": -1.7, "largest_move_of_a_slab_atom_Å": 0.25, "wavenumbers_cm-1": "45 56 66 84 92 103 127 135 212 246 255 290 364 399 413 429 452 492 512 575 623 734 784 795 805 836 878 973 980 1025 1064 1144 1221 1295 1324 1416 1794 2003 3049 3100 3109 3134", "poses_and_their_eV_above_it_on_the_structures_mesh": [["Ir to 2 Al and 2 Ir; C to 1 Ir (×4); C to 1 Al", 0.0], ["Ir to 2 Al and 2 Ir; C to 1 Ir (×4); C to 1 Al", 0.02], ["Ir to 1 Al and 2 Ir; C to 1 Ir (×3)", 0.08], ["Ir to 1 Al and 2 Ir; C to 1 Ir (×4)", 0.34]], "structure_Å": "Ir1 0.00 0.00 1.77; C2 0.38 -2.03 1.91; C3 -0.67 -3.11 2.00; H4 -1.62 -2.87 2.48; C5 0.04 -4.31 2.43; H6 -0.45 -5.24 2.70; C7 1.41 -4.07 2.48; H8 2.17 -4.78 2.81; C9 1.64 -2.67 2.18; H10 2.55 -2.13 2.45; C11 -1.31 1.57 2.00; O12 -1.88 2.11 2.87; C13 0.91 0.27 3.39; O14 1.53 0.46 4.35; Al(s) 1.45 0.80 -0.04; Al(s) -1.35 -1.07 -0.18; Ir(s) -1.23 1.61 -0.06; Ir(s) 1.20 -1.88 -0.10; Ir(s) -1.15 -3.64 -0.13; Al(s) 1.30 -4.58 0.07"}, "notes_on_the_results": {"doubts": ["It has a ring that lies on the slab, and holds its Ir by only one carbon, so it's well on the way to splitting."]}, "run_times": ["a search for a fragment's poses with the learned potential PET-MAD (126 atoms): 1,600 s on 16 vCPUs (Intel Xeon).", "relaxations with a learned potential, and not DFT (126 atoms): 66 s on one shared H100.", "rev-vdW-DF2 relaxation of a slab, 5 runs (112 to 126 atoms): 81 to 329 s each on 16 vCPUs (AMD EPYC, Intel Xeon).", "rev-vdW-DF2 single point on a slab, with a search for lower electronic states, 4 runs (112 to 126 atoms): 57 to 682 s each on 16 vCPUs (AMD EPYC, Intel Xeon).", "r²SCAN+rVV10 single point on a slab, with a search for lower electronic states, 2 runs (112 to 126 atoms): 148 to 245 s each on 16 vCPUs (AMD EPYC).", "optB88-vdW single point on a slab, with a search for lower electronic states, 2 runs (112 to 126 atoms): 75 to 77 s each on 16 vCPUs (AMD EPYC, Intel Xeon).", "RPBE single point on a slab, with a search for lower electronic states, 2 runs (112 to 126 atoms): 50 to 67 s each on 16 vCPUs (AMD EPYC).", "rev-vdW-DF2 force constants of an adsorbate by finite differences in the DFT code, 3 runs (126 atoms): 683 to 791 s each on 16 vCPUs (AMD EPYC)."]}